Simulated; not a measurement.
{"formula": "CoS2", "space_group": "Pnnm", "property": "Bader charges", "method": {"name": "r²SCAN, with Bader's analysis of the density", "program": "our DFT code", "known_error": "In our tests on over 100 crystals, our DFT code's and VASP's mean charges of an element differed by 0.01 e in the median, and by about 0.3 e at most, in perchlorates, where our DFT code's match a calculation with all the electrons."}, "notes": ["A Bader charge is not an oxidation state: in a salt it's usually smaller, and in an alloy it also counts how the atoms share the space.", "Our own script averages the atoms' charges, and gives any maximum of the density on a bond between two like atoms of a non-metal or metalloid to those atoms.", "Electrons between the atoms, as in an electride, count as an atom's unless the density has a maximum there.", "The remaining notes are on the crystal's structure and ground state.", "Without a U, r²SCAN can turn an insulating sulfide or selenide with moments into a metal, as r²SCAN did GaV₄S₈ in our tests, though most such metals had no gap in HSE06 either.", "r²SCAN can give a metal moments that are too large, or that the real one lacks, and can choose the wrong order."], "values": {"mean_charges_e": {"Co": 0.74, "S": -0.37}, "mean_basin_volumes_Å3": {"Co": 9.7, "S": 16.7}}, "structure": {"cell": {"a": 4.521, "b": 5.491, "c": 3.478}, "sites": [["Co", "2a", 0, 0, 0], ["S", "4g", 0.1882, 0.3852, 0]], "relaxed_in": "r²SCAN", "starting_structure": "a calculated one from the Alexandria database"}, "ground_state": {"method": "r²SCAN", "program": "our DFT code", "energy_above_hull_meV_per_atom": 0, "magnetic_order": "ferromagnetic"}, "run_times": {"this_property": ["Our DFT code, r²SCAN single point with Bader charges (6 atoms, 980 k-points, spin-polarised): 63 s on 4 vCPUs (AMD EPYC)."]}}